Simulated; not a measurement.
{"formula": "AuIn2", "space_group": "Fm-3m", "property": "sound speeds, the Debye temperature, and rough estimates of the thermal conductivity", "method": {"name": "Christoffel's equation for sound, starting from the crystal as relaxed in BEEF-vdW", "program": "VASP 6.6.1", "run_in": "BEEF-vdW", "by_quantity": ["Debye temperature, longitudinal speed of sound, transverse speed of sound: BEEF-vdW, from the elastic constants"], "in_general": "The elastic constants, from strained cells in the ground state's own method, give the speeds and the Debye temperature. Cahill's model gives the conductivity of a glass, and Slack's formula a rough one for the crystal, with no scattering calculated and the anharmonicity guessed from Poisson's ratio. In our test on 51 measured crystals, with r²SCAN's elastic constants, Slack's was typically off by a factor of 2.6, either way. The ground state's own program gives the stresses. Our own scripts fit the elastic constants to them, and apply the published formulas."}, "structure": {"cell": {"a": 6.806}, "sites": [["Au", "4a", 0, 0, 0], ["In", "8c", 0.25, 0.25, 0.25]], "relaxed_in": "BEEF-vdW", "starting_structure": "a measured one from the Crystallography Open Database"}, "values": {"longitudinal_sound_speed_of_a_polycrystal_in_km/s": 2.6, "shear_sound_speed_of_a_polycrystal_in_km/s": 1.27, "Debye_mean_of_the_sound_speeds_in_km/s": 1.42, "highest_sound_speed_in_any_direction_in_km/s": 2.62, "lowest_sound_speed_in_any_direction_in_km/s": 1.22, "acoustic_impedance_of_a_polycrystal_in_MRayl": 23.3, "Debye_temperature_from_the_elastic_constants_in_K": 142, "least_lattice_thermal_conductivity_at_300_K_by_Cahill's_model_in_W/(m_K)": 0.32, "lattice_thermal_conductivity_at_300_K_by_Slack's_formula_in_W/(m_K)": null}, "notes_on_the_results": {"notes": ["Sound, from the elastic constants by VASP's BEEF-vdW: in a polycrystal 2.60 km/s lengthwise and 1.27 in shear, from a bulk modulus of 41.4 GPa, a shear modulus of 14.4 GPa and a density of 8.99 g/cm³. Its acoustic impedance is 23.3 MRayl.", "The three waves' speeds in km/s are 2.57, 1.30 and 1.30 along a. Over all directions they range from 1.22 to 2.62.", "Debye temperature: 142 K, from a mean speed of 1.42 km/s, which is over the single crystal's directions and weights the slowest waves most.", "Cahill's model gives 0.32 W/(m K) at 300 K for the conductivity that its lattice would have as a glass, which is roughly the least that it could have.", "In BEEF-vdW it is a metal, whose electrons carry and scatter heat, so Slack's estimate is left out."]}, "run_times": {"this_calculation": ["The learned potential PET-OMat, finite-difference Hessian to precondition DFT's relaxation, 2 runs (3 atoms): 10 s each on 4 vCPUs (Intel Xeon).", "VASP, BEEF-vdW relaxation in a fixed cell for the elastic constants, 2 runs (3 atoms, 15×15×15 k-mesh, 3 steps): 5.8 to 8.6 min each on 16 vCPUs.", "Together these used 3.9 vCPU-hours."]}}